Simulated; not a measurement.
{"reaction": "ZnH(tBu) → ZnH2 + Me2C=CH2", "what": "β-Hydride elimination from tBu in (tert-butyl)hydridozinc, in the gas", "ligands": {"tBu": "tert-butyl"}, "about": "Each species is calculated as one uncharged molecule in vacuum, in its lowest form found, whatever its form in a real solid, liquid or vapour. Molecules are chosen to fill series, and some have never been made.", "series": ["β-Hydride elimination from tBu in MH(tBu), in the gas", "β-Hydride elimination from X in ZnHX, in the gas", "β-Hydride elimination from tBu in Zn(tBu)Z, in the gas"], "method": {"program": "The DFT code, in Gaussian basis sets, with all electrons and scalar relativity (X2C).", "structures": "Shapes, conformers and spins were searched with the learned potential OrbMol-v2. The lowest few of each spin were then relaxed in PBE0-D3(BJ), which also gave the harmonic vibrations. That used x2c-TZVPPall on C and H, and the energies' basis on other atoms.", "energies": "Single points on those structures, each with a search for lower electronic states, in x2c-TZVPPall (quadruple zeta from K on) with added diffuse functions, and with no counterpoise correction. Open shells are unrestricted, and so is a singlet where that lowers it. Each species has the spin that is lowest in ωB97M-V, which is the main method. ωB97M(2) is a double hybrid.", "CCSD(T)": "On restricted Hartree–Fock orbitals, in x2c-TZVPPall, plus MP2's change on going to x2c-QZVPPall with added diffuse functions. Hf to Hg instead have cc-pwCVTZ-PP and cc-pwCVQZ-PP, with core potentials. The valence is correlated, with any shells just under it, and the rest is frozen. It isn't extrapolated to a complete basis.", "thermal_terms": "An ideal gas at 1 bar, of rigid rotors with PBE0-D3(BJ)'s unscaled harmonic vibrations. The entropy of modes under about 100 cm⁻¹ is damped by Grimme's formula. Only one conformer counts, so entropies and free energies of floppy molecules are rough. All the methods share these terms, and the spin–orbit shift.", "charges_and_bond_orders": "Intrinsic charges and spin populations come from the DFT code's own form of intrinsic atomic orbitals, and bond orders are Wiberg–Mayer indices in similar orbitals.", "spin_orbit_coupling": "Only degenerate radicals' first-order lowering is counted, from their PBE0 orbitals, or for a free atom from the DFT code's built-in PBE atom."}, "check_against_measurements": "This kind of step is unchecked, as the check had no such case. On 16 measured enthalpies of reductive elimination (of H2, CH4, SiH4 or a halogen, mostly from groups 13 and 14), ωB97M-V is off by a mean of 11 kJ/mol (3.7%), and passes the marks that were set beforehand.", "check_of_the_search": "Of 139 random reactions that were searched again, with 2.5 times the effort and other random starts, 0 of 263 species and 2 of 32 saddles came out over 4 kJ/mol lower. The largest fall in a barrier was 41 kJ/mol (13%). The reaction enthalpies moved by a mean of 0.1 kJ/mol (0.04%). That leaves out 1 whose repeat hadn't ended.", "products_less_reactants": {"enthalpy_at_298_K_kJ_per_mol": {"ωB97M-V": 67.3, "PBE0-D3(BJ)": 79.1, "r²SCAN-D4": 73.1, "ωB97M(2)": 75.0, "CCSD(T)": 81.8}, "agreement": "The 5 values agree on its sign. They span 14 kJ/mol, or 22% of ωB97M-V's.", "its_parts_kJ_per_mol": {"ωB97M-V electronic energy": 81.6, "spin–orbit shift": 0.0, "PBE0-D3(BJ) zero-point energy": -17.6, "heating to 298 K": 3.2}, "PBE0-D3(BJ)_entropy_at_298_K_J_per_mol_K": 147, "ωB97M-V_Gibbs_energy_at_1_bar_kJ_per_mol": {"298 K": 23, "500 K": -7, "700 K": -36}, "D3(BJ)_dispersion's_part_of_PBE0's_value_kJ_per_mol": 9.7}, "barrier": {"path": "One step, in the reactant's spin, in which a hydrogen moves from the ligand's β carbon to the centre, through a four-membered ring. No other mechanism was searched, and one may be faster.", "search": "It's the lowest found in 16 tries with the learned potential OrbMol-v2, refined in PBE0-D3(BJ). Only the potential's own saddle, which lies close by, was followed downhill to both sides.", "check_against_measurements": "This reaction counts as unchecked, as the check had too few cases like it. A check on 9 measured activation energies (of β-hydride elimination from alkyls of B, Al and Ga, and of the decay of SiH4, Si2H6 and GeH4) missed its marks, as only 5 gave a saddle in PBE0. With ωB97M-V added for such saddles, 9 of the same cases give one, and ωB97M-V is off by a mean of 10 kJ/mol (6.3%), and most on Si2H6, whose saddle lies under its products. Its changes between like molecules are 83% off, and too few are clear for a verdict.", "from_the_separate_reactants_to_the_saddle_without_tunnelling": {"enthalpy_at_298_K_kJ_per_mol": {"ωB97M-V": 187.5, "PBE0-D3(BJ)": 181.1, "r²SCAN-D4": 168.2, "ωB97M(2)": 189.7, "CCSD(T)": 185.7}, "agreement": "The 5 values agree on its sign. They span 21 kJ/mol, or 11% of ωB97M-V's.", "its_parts_kJ_per_mol": {"ωB97M-V electronic energy": 201.8, "spin–orbit shift": 0.0, "PBE0-D3(BJ) zero-point energy": -14.0, "heating to 298 K": -0.3}, "PBE0-D3(BJ)_entropy_at_298_K_J_per_mol_K": 7, "ωB97M-V_Gibbs_energy_at_1_bar_kJ_per_mol": {"298 K": 185, "500 K": 184, "700 K": 183}, "D3(BJ)_dispersion's_part_of_PBE0's_value_kJ_per_mol": 0.2}, "saddle_in_PBE0-D3(BJ)": {"imaginary_wavenumber_cm⁻¹": 925, "breaking": [{"bond": "C–H", "length_Å": 1.633, "order": 0.46}, {"bond": "Zn–C", "length_Å": 2.087, "order": 0.19}], "forming": [{"bond": "Zn–H", "length_Å": 1.668, "order": 0.14}], "moving_hydrogen's_intrinsic_charge_e": -0.37, "centre's_intrinsic_charge_e": 1.26, "atoms_Å": "Zn 0.000 0.000 0.000; H -0.578 -0.435 1.323; C 1.563 2.538 -0.424; C 0.456 1.736 -1.065; C -0.775 2.522 -1.448; C 0.818 0.621 -1.877; H 2.411 1.913 -0.133; H 1.947 3.303 -1.113; H 1.220 3.059 0.472; H -1.558 1.887 -1.869; H -1.206 3.044 -0.590; H -0.538 3.286 -2.202; H 0.209 0.371 -2.740; H 1.868 0.382 -2.013; H 0.573 -0.884 -1.293"}}, "rates": {"method": "Transition-state theory for this one path, with no tunnelling or recrossing. It's capped where the step or its reverse would outrun the collisions of hard spheres 5 Å across. It's the forward rate alone, in the high-pressure limit, so a small molecule at a reactor's pressure can be far slower, and a surface far faster. The rates aren't checked against measurements, and an error of 10 kJ/mol changes one 8-fold at 300 °C. The methods share their entropies, whose error can be tenfold too, and isn't in the spread.", "200 °C": {"log10_of_the_rate_per_s": {"ωB97M-V": -7.3, "PBE0-D3(BJ)": -6.6, "r²SCAN-D4": -5.2, "ωB97M(2)": -7.6, "CCSD(T)": -7.2}, "spread_across_methods_in_powers_of_ten": 2.4, "in_ωB97M-V": {"set_by": "the saddle", "ΔH_kJ_per_mol": 187, "log10_of_the_prefactor_of_exp(−ΔH/RT)_per_s": 13.3}}, "300 °C": {"log10_of_the_rate_per_s": {"ωB97M-V": -3.7, "PBE0-D3(BJ)": -3.1, "r²SCAN-D4": -1.9, "ωB97M(2)": -3.9, "CCSD(T)": -3.5}, "spread_across_methods_in_powers_of_ten": 2.0, "in_ωB97M-V": {"set_by": "the saddle", "ΔH_kJ_per_mol": 187, "log10_of_the_prefactor_of_exp(−ΔH/RT)_per_s": 13.4}}, "400 °C": {"log10_of_the_rate_per_s": {"ωB97M-V": -1.1, "PBE0-D3(BJ)": -0.6, "r²SCAN-D4": 0.4, "ωB97M(2)": -1.2, "CCSD(T)": -0.9}, "spread_across_methods_in_powers_of_ten": 1.7, "in_ωB97M-V": {"set_by": "the saddle", "ΔH_kJ_per_mol": 187, "log10_of_the_prefactor_of_exp(−ΔH/RT)_per_s": 13.4}}}, "species": [{"species": "ZnH(tBu)", "name": "(tert-butyl)hydridozinc", "formula": "C4H10Zn", "spin": "singlet", "starts_relaxed": {"by the learned potential": 24, "by DFT, until clearly higher": 1}, "in_PBE0-D3(BJ)": {"bonds_to_the_centre": [{"ligand": "H", "count": 1, "distances_Å": {"Zn–H": 1.532}, "bond_order": 0.53, "relaxed_force_constant_N_per_m": 213, "ligand's_intrinsic_charge_e": -0.51}, {"ligand": "tBu", "count": 1, "distances_Å": {"Zn–C": 1.963}, "bond_order": 0.47, "relaxed_force_constant_N_per_m": 202, "ligand's_intrinsic_charge_e": -0.55}], "angles_degrees": {"C–Zn–H": [180]}, "centre's_charge_e": {"intrinsic": 1.06, "Bader": 0.76}, "dipole_moment_D": 0.41, "highest_filled_level_eV": -6.6, "orbital_gap_eV": 6.14, "zero_point_energy_kJ_per_mol": 332.1, "entropy_at_298_K_J_per_mol_K": 343, "strongest_harmonic_infrared_bands_[cm⁻¹,km/mol]": [[488, 123], [1911, 321], [2986, 181], [3066, 86], [3099, 87]], "atoms_Å": "Zn 0.000 0.000 0.000; H -0.366 -0.869 1.207; C 1.576 2.094 -1.162; C 0.471 1.114 -1.546; C -0.752 1.900 -2.011; C 0.962 0.233 -2.691; H 2.489 1.586 -0.841; H 1.843 2.722 -2.025; H 1.271 2.770 -0.358; H -1.572 1.247 -2.322; H -1.136 2.569 -1.236; H -0.494 2.527 -2.878; H 1.227 0.854 -3.560; H 1.855 -0.338 -2.422; H 0.201 -0.477 -3.025"}}, {"species": "ZnH2", "name": "zinc dihydride", "formula": "H2Zn", "spin": "singlet", "starts_relaxed": {"by the learned potential": 8, "by DFT, until clearly higher": 3}, "in_PBE0-D3(BJ)": {"bonds_to_the_centre": [{"ligand": "H", "count": 2, "distances_Å": {"Zn–H": 1.527}, "bond_order": 0.51, "relaxed_force_constant_N_per_m": 222, "ligand's_intrinsic_charge_e": -0.51}], "angles_degrees": {"H–Zn–H": [180]}, "centre's_charge_e": {"intrinsic": 1.02, "Bader": 0.73}, "dipole_moment_D": 0.0, "highest_filled_level_eV": -8.05, "orbital_gap_eV": 7.32, "zero_point_energy_kJ_per_mol": 31.2, "entropy_at_298_K_J_per_mol_K": 201, "strongest_harmonic_infrared_bands_[cm⁻¹,km/mol]": [[662, 300], [1944, 315]], "atoms_Å": "Zn 0.000 0.000 0.000; H 1.428 -0.131 0.524; H -1.428 0.131 -0.524"}}, {"species": "Me2C=CH2", "name": "isobutene", "formula": "C4H8", "smiles": "C=C(C)C", "spin": "singlet"}], "run_times": ["search over shapes, conformers and spins, with the learned potential OrbMol-v2, 3 runs (3 to 15 atoms): 14 to 52 s each on 4 vCPUs (AMD EPYC, Intel Xeon).", "PBE0-D3(BJ) relaxations and vibrations, in the DFT code, 3 runs (3 to 15 atoms): 16 to 149 s each on 4 vCPUs (AMD EPYC).", "single points in four functionals, with PBE0's charges and bond orders, in the DFT code, 4 runs (3 to 15 atoms): 10 to 153 s each on 4 vCPUs (AMD EPYC).", "CCSD(T) in a triple-zeta basis, and MP2 in a quadruple-zeta one, in the DFT code, 2 runs (15 atoms): 126 to 146 s each on 16 vCPUs (AMD EPYC).", "CCSD(T) in a triple-zeta basis, and MP2 in a quadruple-zeta one, in the DFT code (3 atoms): 8 s on 4 vCPUs (AMD EPYC).", "CCSD(T) in a triple-zeta basis, and MP2 in a quadruple-zeta one, in the DFT code (12 atoms): 16 s on 8 vCPUs (AMD EPYC).", "search for the saddle point, with the learned potential OrbMol-v2 (15 atoms): 244 s on 4 vCPUs (AMD EPYC).", "PBE0-D3(BJ) saddle search and vibrations, in the DFT code (15 atoms): 144 s on 4 vCPUs (AMD EPYC)."]}